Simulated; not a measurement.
{"formula": "RbYMo2O8", "space_group": "P-3m1", "property": "effective masses", "method": {"name": "r²SCAN without spin–orbit coupling or phonons, as the bare bands' conductivity masses, averaged over each edge's carriers at 300 K", "program": "The DFT code and BoltzTraP2 26.3.1", "known_error": "We have no test on bands as narrow as its holes', whose masses depend strongly on the functional, and whose real carriers often hop as small polarons, while in our tests the electrons' masses of 12 semiconductors were 8% off HSE06's."}, "notes": ["A carrier's mass is the harmonic mean over directions.", "The distance to the next band is the least at one k-point, among the states within 0.1 eV of the edge.", "The remaining notes are on the crystal's structure and ground state.", "In a wide-gap oxide of Ti, V, Nb, Ta, Mo or W, the gap in r²SCAN is typically 0 to 15% below the measured edge of absorption, by our tests."], "values": {"electron_mass_mₑ": 1.7, "electron_masses_by_direction_mₑ": {"in the ab plane": 1.2, "along c": 6.5}, "electron_density_of_states_mass_mₑ": 2.9, "effective_density_of_conduction_states_at_300_K_per_cm3": 1.2e+20, "conduction_bottom_at": "Γ", "distance_to_the_next_conduction_band_eV": 0.0, "hole_mass_mₑ": 3.9, "hole_masses_by_direction_mₑ": {"in the ab plane": 3.6, "along c": 4.7}, "hole_density_of_states_mass_mₑ": 10, "effective_density_of_valence_states_at_300_K_per_cm3": 8.5e+20, "valence_top_at": "M", "distance_to_the_next_valence_band_eV": 0.0}, "structure": {"cell": {"a": 5.971, "c": 7.714}, "sites": [["Rb", "1a", 0, 0, 0], ["Y", "1b", 0, 0, 0.5], ["Mo", "2d", "1/3", "2/3", 0.2455], ["O", "2d", "1/3", "2/3", 0.0224], ["O", "6i", 0.1704, 0.8296, 0.3201]], "relaxed_in": "r²SCAN", "starting_structure": "a calculated one from the Alexandria database"}, "ground_state": {"method": "r²SCAN", "program": "dft", "energy_above_hull_meV_per_atom": 28, "magnetic_order": "none"}, "notes_on_the_results": {"notes": ["Two bands meet at the conduction bottom, to within 5 meV.", "The remaining notes are on the crystal's structure and ground state.", "The crystal lies 28 meV per atom above another structure of this formula, one from the Materials Project in space group Pbcn."]}, "run_times": {"this_property": ["r²SCAN single point with band energies, 2 runs (12 atoms, 36 k-points): 8 s (bands at 38 k-points) and 11 s (bands at 1 k-point) on 4 vCPUs (Intel Xeon).", "r²SCAN single point with band energies, 4 runs (12 atoms, 36 k-points): from 8 s to 27 s (both of those: bands at 320 k-points) on 16 vCPUs, summing to 63 s.", "BoltzTraP2, band interpolation and Boltzmann transport (12 atoms, 9 bands, 485 irreducible k-points): 6 s on 4 vCPUs (AMD EPYC).", "Together these used 18 vCPU-minutes."]}}